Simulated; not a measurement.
{"formula": "Ir2GeSi", "space_group": "P2_1/m", "property": "Bader charges", "method": {"name": "r²SCAN, with Bader's analysis of the density", "program": "our DFT code", "known_error": "In our tests on over 100 crystals, our DFT code's and VASP's mean charges of an element differed by 0.01 e in the median, and by about 0.3 e at most, in perchlorates, where our DFT code's match a calculation with all the electrons."}, "notes": ["Sites are numbered by element in the order of the structure's list, and are given only where an element's atoms differ by 0.05 e or more.", "A Bader charge is not an oxidation state: in a salt it's usually smaller, and in an alloy it also counts how the atoms share the space.", "Our own script averages the atoms' charges, and gives any maximum of the density on a bond between two like atoms of a non-metal or metalloid to those atoms.", "Electrons between the atoms, as in an electride, count as an atom's unless the density has a maximum there.", "The values leave out spin–orbit coupling."], "values": {"mean_charges_e": {"Ir": -1.0, "Ge": 0.56, "Si": 1.45}, "charges_of_unlike_sites_e": {"Ir1": -1.22, "Ir2": -0.78}, "mean_basin_volumes_Å3": {"Ir": 19.1, "Ge": 12.8, "Si": 8.7}}, "structure": {"cell": {"a": 5.537, "b": 3.444, "c": 6.258, "beta": 89.93}, "sites": [["Ir", "2e", -0.0017, 0.25, 0.2184], ["Ir", "2e", 0.5032, 0.25, 0.3053], ["Ge", "2e", 0.6892, 0.25, 0.9265], ["Si", "2e", 0.1831, 0.25, 0.5706]], "relaxed_in": "r²SCAN", "starting_structure": "a calculated one from the Open Quantum Materials Database"}, "ground_state": {"method": "r²SCAN", "program": "our DFT code", "energy_above_hull_meV_per_atom": 18, "magnetic_order": "none"}, "notes_on_the_results": {"notes": ["The remaining notes are on the crystal's structure and ground state.", "The crystal lies 18 meV per atom above another structure of this formula, one from Alexandria in space group P2_1/c."]}, "run_times": {"this_property": ["Our DFT code, r²SCAN single point with Bader charges (8 atoms, 672 k-points): 14 s on 16 vCPUs (AMD EPYC)."]}}